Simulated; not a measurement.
{"formula": "Cd2Sn2AsP3", "space_group": "C2", "property": "point defect", "of": {"defect": "As vacancy"}, "method": {"name": "r²SCAN+rVV10 supercell at one k-point, searched from several starting structures in PBEsol, corrected for its size, and set against HSE06's band edges", "program": "VASP 6.6.1, with our DFT code for the band edges and the permittivity, and pydefect 0.10.1 for the correction", "known_error": "Seven anion vacancies' levels were 0.6 eV from measured ones on average; formation energies were 0.5 eV off for Schottky and Frenkel pairs, nearly all in halides, and a like calculation of neutral oxygen vacancies was 0.8 eV off."}, "notes": ["Charges from +3 to −1 were calculated, in a supercell of 48 atoms whose images lie 11.1 Å apart. There, at one mean-value k-point, away from Γ, VASP relaxed twelve defect structures with PBEsol, and then, with r²SCAN+rVV10, the best at each charge that the defect held. A relaxation stops, often at its first step in the second functional, once it is predicted to gain under 4 meV more in the first or 8 meV in the second, and that gain is counted. One that runs out of steps may have up to 50 meV left. The size correction (after Kumagai and Oba) uses a static permittivity of 13.9 to 14.3 by axis."], "caution": "Some of these results are doubtful; see the notes after them.", "structure": {"cell": {"a": 13.079, "b": 5.939, "c": 5.977, "beta": 116.97}, "sites": [["Cd", "4c", 0.1297, 0, 0.8697], ["Sn", "4c", 0.1256, 0.511, 0.3785], ["As", "2a", 0, 0.2561, 0], ["P", "2b", 0, 0.751, 0.5], ["P", "4c", 0.2505, 0.2596, 0.7409]], "relaxed_in": "r²SCAN+rVV10", "starting_structure": "a calculated one from the Open Quantum Materials Database"}, "values": {"host_band_gap_eV": 0.97, "stable_charges": [0, -1], "further_charges_may_be_stable": true, "transition_levels": [{"charges": "0/-1", "above_valence_band_eV": 0.6, "below_conduction_band_eV": 0.36}], "formation_energy_with_fermi_level_at_valence_band_top_eV": {"0": 1.37, "-1": 1.97}, "formation_energy_with_fermi_level_in_mid_gap_eV": 1.37, "growth_for_these_energies": {"favours_the_defect": "most", "chemical_potentials_from_elements_at_0_K_eV": {"As": -0.36}, "in_equilibrium_with": ["elemental Cd", "elemental Sn", "solid CdSnAs₂ from the Materials Project"]}, "opposite_growth": {"chemical_potentials_from_elements_at_0_K_eV": {"As": -0.09}, "in_equilibrium_with": ["solid CdSnAs₂ from the Materials Project", "solid CdSnP₂ from the Materials Project", "solid SnAs from the Materials Project", "solid CdP₄ from the Materials Project"], "adds_to_formation_energy_eV": 0.27}, "unpaired_electrons": {"0": 1, "-1": 0}, "capture_of_a_carrier": {"charge_before": -1, "captures": "hole", "zero_phonon_line_eV": 0.6, "relaxation_energy_eV": 0.14, "mean_phonon_energy_meV": 20, "huang_rhys_factor": 6.8, "classical_barrier_to_nonradiative_capture_eV": 0.4, "emission_peak_if_radiative_eV": 0.47, "emission_width_at_300_K_eV": 0.2}}, "ground_state": {"method": "r²SCAN+rVV10", "program": "our DFT code", "energy_above_hull_meV_per_atom": 2, "magnetic_order": "none"}, "notes_on_the_results": {"notes": ["Aligned by the mean electrostatic potential, HSE06's valence-band top lies 0.22 eV below r²SCAN+rVV10's, and its conduction-band bottom 0.16 eV above r²SCAN+rVV10's, whose gap is 0.59 eV with the supercell's settings. These values leave out spin–orbit coupling, which narrows the ground state's gap by 0.02 eV. Unless it is said below, a deep level stays put while those edges move, so its depth changes by that edge's shift.", "It isn't clear whether one of its orbitals shifts with a band edge from r²SCAN to HSE06, which leaves its donor level (between 0.66 and 0.97 eV below the conduction-band bottom) unsettled.", "At a charge of 0, with one unpaired electron and 59% of the atoms' spin on two Sn and two P, its 2 nearest Sn (at first 2.60 Å away) move about 0.45 Å inwards, and its 2 nearest Cd (at first 2.64 Å away) move about 0.2 Å outwards. At a charge of −1, its 2 nearest Sn (at first 2.60 Å away) move about 0.45 Å inwards, and its 2 nearest Cd (at first 2.64 Å away) move about 0.05 Å outwards.", "These energies put the crystal 2 meV per atom above its competing phases of other formulas, which is within the functional's error, so it is taken as level with them, which narrows the chemical potentials' range or fixes them.", "At a charge of −1 the defect can capture a hole from the valence-band top, which frees 0.60 eV. The atoms then move, by 4.7 amu^½ Å in mass-weighted distance, and give 0.14 eV to phonons, so the emission peaks at 0.47 eV. Of that relaxation, 0.03 eV is the correction for the cell's size, mostly for the ions' polarisation beyond it. The motion and its forces are only those within the cell. By the forces that set off that motion, the phonons' mean energy is 20 meV, and so the Huang–Rhys factor is 6.8. That makes the band 0.12 eV wide at half its height in the cold, and 0.20 eV at 300 K. The two states' parabolas cross 0.40 eV up, which is the classical barrier to capture without light. Any error in HSE06's gap passes into these energies. Stiff modes rule the phonons' mean energy, so the Huang–Rhys factor is a lower bound. In our tests in GaN, this method's emission peaks were 0.15 to 0.9 eV too low.", "The charge +1 would be stable if its energy weren't taken to move with the valence-band top from r²SCAN to HSE06. In our runs HSE06 gave about two thirds of such defects a positive charge, so any level near that band may be wrong, and +1 may be stable.", "These numbers aren't settled, and are only for information. With the Fermi level at the valence-band top, the formation energy came out at 1.49 eV at a charge of +1.", "The remaining notes are on the crystal's structure and ground state.", "At its size, the gap in r²SCAN+rVV10 is typically 20 to 40% too narrow, by our tests, and can be under half the real one."]}, "run_times": {"this_property": ["Our DFT code, r²SCAN single point, 2 runs (8 atoms): 12 s (48 k-points) and 27 s (200 k-points) on 4 vCPUs.", "Our DFT code, r²SCAN single point with band energies, 2 runs (8 atoms, 128 k-points): 17 s (bands at 5 k-points) and 34 s (bands at 194 k-points) on 4 vCPUs (Intel Xeon 6975P-C).", "Our DFT code, HSE06 single point (8 atoms, 75 k-points): 68 s on 16 vCPUs (AMD EPYC).", "Our DFT code, r²SCAN single point with band energies (8 atoms, 5×5×5 k-mesh, bands at 4 k-points): 10 s on 4 vCPUs (Intel Xeon 6975P-C).", "Our DFT code, r²SCAN DFPT Γ-point phonons, permittivity and Born charges with their ground state (8 atoms, 200 k-points, further k-points of its own for the field's response): 20 min on 4 vCPUs (Intel Xeon Platinum 8259CL).", "pydefect, finite-size charge corrections, 12 runs: 2 to 4 s each on 4 vCPUs (AMD EPYC), summing to 44 s.", "Its runs, timed or not, include those on the perfect crystal, and any on an element, but not those behind its hull of competing phases."]}}